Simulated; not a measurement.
{"formula": "Cd3(AsO4)2", "space_group": "P2_1/c", "property": "Bader charges", "method": {"name": "r²SCAN, with Bader's analysis of the density", "program": "our DFT code", "known_error": "In our tests on over 100 crystals, our DFT code's and VASP's mean charges of an element differed by 0.01 e in the median, and by about 0.3 e at most, in perchlorates, where our DFT code's match a calculation with all the electrons."}, "notes": ["A Bader charge is not an oxidation state: in a salt it's usually smaller, and in an alloy it also counts how the atoms share the space.", "Our own script averages the atoms' charges, and gives any maximum of the density on a bond between two like atoms of a non-metal or metalloid to those atoms.", "The remaining notes are on the crystal's structure and ground state.", "The gap of an oxide of Zn, Cd, In or tetravalent Sn in r²SCAN is often half the real one."], "values": {"mean_charges_e": {"Cd": 1.4, "As": 2.81, "O": -1.23}, "mean_basin_volumes_Å3": {"Cd": 15.8, "As": 7.7, "O": 15.1}}, "structure": {"cell": {"a": 9.283, "b": 12.048, "c": 6.634, "beta": 98.36}, "sites": [["Cd", "4e", 0.0513, 0.1165, 0.1557], ["Cd", "4e", 0.2817, 0.0809, 0.666], ["Cd", "4e", 0.356, 0.692, 0.6305], ["As", "4e", 0.082, 0.6366, 0.8922], ["As", "4e", 0.3931, 0.0877, 0.187], ["O", "4e", 0.0764, 0.2043, 0.5972], ["O", "4e", 0.0787, 0.5669, 0.6697], ["O", "4e", 0.1204, 0.5624, 0.1089], ["O", "4e", 0.2115, 0.7345, 0.8759], ["O", "4e", 0.2644, 0.0761, 0.9812], ["O", "4e", 0.2921, 0.1341, 0.3617], ["O", "4e", 0.47, 0.5383, 0.7518], ["O", "4e", 0.477, 0.6813, 0.3457]], "relaxed_in": "r²SCAN", "starting_structure": "a measured one from the Crystallography Open Database"}, "ground_state": {"method": "r²SCAN", "program": "our DFT code", "energy_above_hull_meV_per_atom": 0, "magnetic_order": "none"}, "run_times": {"this_property": ["Our DFT code, r²SCAN single point with Bader charges (52 atoms, 63 k-points): 35 s on 16 vCPUs (AMD EPYC)."]}}